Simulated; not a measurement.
{"formula": "K3GdBr3Cl3", "space_group": "R3", "property": "relaxed structure and formation energy", "method": {"name": "r²SCAN+rVV10", "program": "dft"}, "notes": ["A learned potential took the relaxation's first steps, and DFT finished it. No distortion of lower symmetry was looked for, except any that an order of spins or orbitals brings, so the crystal may be unstable against one.", "The hull is built from a list of measured and predicted phases of these elements, in the same method. Most of those were relaxed by a learned potential and then loosely by DFT, which in a few left the potential's cell as it was.", "A label such as K1 counts that element's sites, in the structure's order.", "Our list of phases has no other structure of this formula, so none was compared.", "The gap of a halide in r²SCAN+rVV10 is typically 25 to 35% too narrow, by our tests.", "r²SCAN+rVV10 can choose the wrong magnetic order, or give one to a crystal that really has none."], "caution": "Some of these results are doubtful; see the notes after them.", "values": {"formation_energy_eV_per_atom": -2.25, "energy_above_hull_meV_per_atom": 46, "cohesive_energy_eV_per_atom": 3.79, "band_gap_eV": 3.94, "gap_is_direct": false, "least_direct_gap_eV": 3.99, "density_g_per_cm3": 2.99, "volume_Å3_per_atom": 34.5, "magnetic_order": "ferromagnetic", "kind_of_order_is_decided_in_this_method": false, "net_moment_μB_per_formula_unit": 7.0, "dimensions_of_bonding": 3, "is_polar": true, "nearest_neighbours_Å": {"Gd–Cl": 2.67, "Gd–Br": 2.82, "K–Cl": 3.04}, "neighbours": {"K1": "3 Cl at 3.11 Å and 3 Br at 3.38 Å", "K2": "3 Cl at 3.04 Å and 3 Br at 3.26 Å [KCl₃Br₃ octahedron, angles 81 to 106°]", "K3": "3 Cl at 3.19 Å and 3 Br at 3.22 Å [KCl₃Br₃ octahedron, angles 70 to 112°]", "Gd": "3 Cl at 2.67 Å and 3 Br at 2.82 Å [GdCl₃Br₃ octahedron, angles 86 to 94°]", "Br": "1 Gd at 2.82 Å and 3 K (1 at 3.22, 1 at 3.26 and 1 at 3.38 Å)", "Cl": "1 Gd at 2.67 Å and 3 K (1 at 3.04, 1 at 3.11 and 1 at 3.19 Å)"}, "lowest_mixture_of_other_formulas": [{"formula": "K2GdCl5", "space_group": "Pnma", "share_of_atoms": 0.48, "formation_energy_eV_per_atom": -2.558, "structure_is_from": "the Materials Project"}, {"formula": "K2GdBr5", "space_group": "Pnma", "share_of_atoms": 0.32, "formation_energy_eV_per_atom": -2.102, "structure_is_by_analogy": true}, {"formula": "KBr", "space_group": "Fm-3m", "share_of_atoms": 0.2, "formation_energy_eV_per_atom": -1.979, "structure_is_from": "the Materials Project"}], "energy_above_that_mixture_meV_per_atom": 46}, "structure": {"cell": {"a": 7.838, "c": 19.457}, "sites": [["K", "3a", 0, 0, 0], ["K", "3a", 0, 0, 0.2301], ["K", "3a", 0, 0, 0.501], ["Gd", "3a", 0, 0, 0.7081], ["Br", "9b", 0.006, 0.396, 0.4531], ["Cl", "9b", 0.0731, 0.685, 0.2907]], "relaxed_in": "r²SCAN+rVV10", "before_relaxation": {"source": "a calculated one, made by putting other elements into a structure from the Materials Project or the Crystallography Open Database and relaxing it with the learned potential PET-OMat", "space_group": "R3", "cell": {"a": 7.931, "c": 20.541}, "sites": [["K", "3a", 0, 0, 0], ["K", "3a", 0, 0, 0.2206], ["K", "3a", 0, 0, 0.4999], ["Gd", "3a", 0, 0, 0.7009], ["Br", "9b", 0.0119, 0.3958, 0.4443], ["Cl", "9b", 0.075, 0.6878, 0.2879]]}}, "notes_on_the_results": {"notes": ["The formation energy is relative to bcc K, ferromagnetic hcp Gd, solid Br₂ and Cl₂ molecules.", "The magnetic order is undecided, since the lowest states are too close to rank with confidence. The spins lie 7.8 Å or more apart and hardly couple, so they would be paramagnetic at all but the lowest temperatures.", "The band gap runs from the top of the valence bands at a point near k = (0, 0, 0.62) in the majority spin to the bottom of the conduction bands at the zone-boundary point k = (0.5, 0, 0.5) in the other. The least direct gap within one spin lies at a point near k = (0, 0, 0.67). Here k is in the reciprocal axes of the conventional cell."], "on_the_method": {"known_error": "On compounds with a large volume per atom in our tests, it missed measured formation enthalpies by 0.06 eV per atom and volumes by 1.7% on average. Its competing phases and elements may have used any of our builds. Put on one zero, their energies agreed within 0.13 meV per atom in nine of ten, but about one magnetic run in fifty ended in another state."}}, "run_times": {"relaxation_and_ground_state": ["The learned potential PET-OMat, first guess at the structure, which DFT may not use (10 atoms): 7 s on 4 vCPUs (Intel Xeon).", "r²SCAN+rVV10 single point, 8 runs (spin-polarised): from 12 s (10 atoms, 3×3×3 k-mesh) to 49 s (10 atoms, 128 k-points) on 4 vCPUs, summing to 3.5 min.", "r²SCAN+rVV10 single point (20 atoms, 64 k-points, spin-polarised): 11 s on 16 vCPUs (AMD EPYC).", "r²SCAN+rVV10 relaxation (10 atoms, 3×3×3 k-mesh, spin-polarised, 6 steps): 60 s on 4 vCPUs (Intel Xeon Platinum 8259CL).", "r²SCAN+rVV10 single point with band energies (10 atoms, 128 k-points, bands at 47 k-points, spin-polarised): 25 s on 16 vCPUs (Intel Xeon).", "r²SCAN+rVV10 single point with band energies (10 atoms, 128 k-points, bands at 45 k-points, spin-polarised): 1.9 min on 4 vCPUs (Intel Xeon Platinum 8124M).", "Together these used 35 vCPU-minutes."]}}